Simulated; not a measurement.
{"formula": "Al2O3", "crystal": "Al2O3", "space_group": "R-3c", "property": "how much a point defect lowers the lattice thermal conductivity", "of": {"defect": "Au on Al's site", "site": "12c (0, 0, 0.1482)", "charge": -2, "unpaired_electrons": 0, "guest's_distance_from_that_site_in_r²SCAN_Å": 0.69, "masses_amu": {"Au": 197.0, "Al": 27.0}, "1e20_per_cm3_as_percent_of_the_atoms": 0.085}, "series": ["Defects on Al's site in Al2O3, at a charge of −2, as scatterers of heat", "Au on Al's site in Al2O3, at each charge, as a scatterer of heat", "Au on Al's site in different crystals, at a charge of −2, as a scatterer of heat"], "method": {"programs": "VASP 6.6.1 for the forces, phono3py 4.13 for three-phonon scattering and the Boltzmann equation, FourPhonon 1.3 for four-phonon scattering, and our own scripts for the sum over the three lowest branches, isotope scattering (by Tamura's formula), relaxations, force constants and T-matrix", "steps": ["The defect's spin and starting structure were taken from a separate search of ours in VASP, among several structures.", "It was relaxed in r²SCAN in supercells of 80 and 160 sites, and from r²SCAN's structure in HSE06 and in PBEsol in 80, each at that method's own lattice constants, in a uniform background charge. Its distances and stretching constants are given for the large supercell in r²SCAN, and for the small one in the other two.", "In each of those, force constants were calculated for the guest and its first neighbours, and for any far-moved or spin-bearing atoms and their neighbours, by moves of ±0.02 Å, with symmetry used for equivalent atoms. In r²SCAN's small supercell that was done for the nearest 20 atoms, out to about the second neighbours, and every method takes the outer ones' part from there. HSE06 and PBEsol take the change from the small supercell to the large one from r²SCAN. Further out, to about 8 Å, the change in the force constants comes from the defect's strain and the pure crystal's third-order constants.", "Each phonon's rate of scattering is the T-matrix's, which holds to all orders for one defect in an endless crystal (after Mingo and others, 2010). It's averaged over the defect's orientations, multiplied by the concentration, and added to the phonon's other rates. A rate that is given for a frequency is a weighted mean over the phonons within about 12% of it, each scaled to it as the fourth power (or within about 20% and as the square, for the pure crystal's). So near a sharp resonance it can be far from the rate at that very frequency. Mass and bonds interfere, so their separate parts don't add up to the whole. A resonance here is a frequency at which one scattering channel's phase shift rises through an odd multiple of π/2, where that channel scatters as strongly as it can. It may be sharp or very broad, and is counted only if the shift goes on by at least 0.1π before it falls back. The shifts are found with the crystal's spectrum smoothed over about 0.2% of its highest frequency, so a resonance that needs a sharper feature of that spectrum, such as a flat band's edge, isn't counted. In 200 tests on coarser grids of frequencies and wavevectors, 96% gave the same result within 3%. In the others the lowest resonance moved by up to 60%, or was found on only one grid.", "The pure crystal was relaxed in each method, at 0 K and with no thermal expansion. HSE06's was relaxed in r²SCAN with the hybrid's change in the forces and stress added, as found in a supercell of 80 atoms.", "Its harmonic force constants come from moving each atom by ±0.02 Å, in r²SCAN in a supercell of 160 atoms. HSE06's and PBEsol's are those, plus the method's own difference from r²SCAN in 80 atoms. Each supercell has one k-point, away from Γ, and a cutoff of 420 eV. The dipoles' long-range part has VASP's Born charges in PBEsol, and the electronic permittivity in r²SCAN from our DFT code. It's multiplied by 1.01 in HSE06 and 0.92 in PBEsol, as fitted to their distant force constants.", "Its third- and fourth-order constants were fitted to the forces in small, randomly shaken supercells, in r²SCAN and in PBEsol. HSE06 has no fit of its own. It takes r²SCAN's, with the third order multiplied by 0.99, the ratio of the two methods' cubic forces in one shaken supercell.", "The conductivity is the lattice's alone, with three-phonon, four-phonon and natural isotope scattering, and is a mean over directions unless one is named. Relaxation times were summed over a mesh of 2,535 wavevectors, except in the three lowest branches, which our own script summed over 6,000 distinct ones that crowd towards Γ. There the three- and four-phonon rates are interpolated, with the three-phonon ones near Γ calculated on meshes two and four times as fine. For longer waves than were calculated, both are taken to fall as the square of the frequency. What the full solution of the Boltzmann equation adds to the relaxation times' result was taken from a mesh of 441 wavevectors, and the tunnelling between branches was added."], "known_error": "This method missed our pass mark against measurements at 300 K. For 11 impurities that give few free carriers, r²SCAN's added thermal resistivity is typically off by a factor of 1.6, either way, where the mark was 1.5. The worst three are off by 2.5 to 3, and the conductivity itself typically by 22%. Of 21 pairs of their samples that differ clearly, 15 are in the right order. A twelfth impurity gave no result. No oxide is in that check. It's much worse for dopants that give free carriers. For five in Si, 3C-SiC and GaN, the measured added resistivity is typically four times r²SCAN's, and can be far more, probably because the carriers' own scattering is left out. So these values aren't those of a crystal with that many free carriers. The change in the force constants is cut off beyond the nearest atoms, in every method alike. Against r²SCAN's own forces for a frozen sound wave, on ten dopants, that put the bonds' part of the scattering off by about 10% in the middle of the acoustic band, and by a typical factor of 1.5 (2.7 at worst) at the lowest frequencies tested, either way. Against published calculations of 12 defects, r²SCAN's added resistivity is within 40% for nine. For three shallow dopants it's about two to four times smaller than theirs, which we haven't explained."}, "results": {"r²SCAN": {"mean_conductivity_at_300_K_without_free_carriers_W_per_m_K": {"pure": 38.8, "1e17 per cm³": 38.8, "1e18 per cm³": 38.2, "1e19 per cm³": 35.5, "1e20 per cm³": 25.0, "1e21 per cm³": 9.87}, "defects_per_cm3_that_lower_it_by": {"a tenth": 1.2e+19, "half": 2.1e+20}, "with_1e20_defects_per_cm3": {"fall_at_300_K_percent": 36, "added_thermal_resistivity_at_300_K_m_K_per_kW": 14, "conductivity_at_300_K_with_part_of_the_scattering_W_per_m_K": {"the change of mass alone": 27.5, "the change of the bonds alone": 28.5}, "other_conductivities_W_per_m_K": {"across c, at 300 K": {"pure": 38.9, "with_defects": 25.3}, "along c, at 300 K": {"pure": 38.7, "with_defects": 24.4}, "at 200 K": {"pure": 76.0, "with_defects": 37.2}, "at 400 K": {"pure": 26.5, "with_defects": 19.3}, "at 600 K": {"pure": 16.7, "with_defects": 13.6}, "with boundaries that limit free paths to 20 nm, at 300 K": {"pure": 13.3, "with_defects": 10.4}, "with boundaries that limit free paths to 100 nm, at 300 K": {"pure": 22.5, "with_defects": 15.6}, "with boundaries that limit free paths to 1000 nm, at 300 K": {"pure": 32.2, "with_defects": 20.3}}, "below_which_half_of_the_heat_is_carried_by_relaxation_times_at_300_K": {"frequency_THz": {"pure": 5.1}, "free_path_nm": {"pure": 53}}, "mean_scattering_rates_of_phonons_at_300_K_per_ns": {"2 THz": {"by_the_defects": 47, "by_their_mass_alone": 5.2, "by_their_bonds_alone": 1.6, "in_the_pure_crystal": 33}, "3 THz": {"by_the_defects": 110, "by_their_mass_alone": 96, "by_their_bonds_alone": 8.3, "in_the_pure_crystal": 75}, "4 THz": {"by_the_defects": 49, "by_their_mass_alone": 570, "by_their_bonds_alone": 33, "in_the_pure_crystal": 130}, "6 THz": {"by_the_defects": 130, "by_their_mass_alone": 82, "by_their_bonds_alone": 280, "in_the_pure_crystal": 260}, "8 THz": {"by_the_defects": 200, "by_their_mass_alone": 69, "by_their_bonds_alone": 200, "in_the_pure_crystal": 360}, "12 THz": {"by_the_defects": 230, "by_their_mass_alone": 43, "by_their_bonds_alone": 230, "in_the_pure_crystal": 350}}}, "lowest_resonance": {"frequency_THz": 2.3}, "the_guest's_neighbours": [{"to": "3 O", "distance_Å": 2.08, "stretching_constant_eV_per_Å2": 10.6}, {"to": "3 O", "distance_Å": 2.66, "stretching_constant_eV_per_Å2": 2.3}], "Al's_neighbours_in_the_pure_crystal": [{"to": "3 O", "distance_Å": 1.85, "stretching_constant_eV_per_Å2": 6.7}, {"to": "3 O", "distance_Å": 1.97, "stretching_constant_eV_per_Å2": 1.5}], "principal_stiffnesses_against_moving_that_atom_alone_eV_per_Å2": {"Au": [6.7, 16.9, 16.9], "Al in the pure crystal": [20.3, 23.0, 23.0]}}, "HSE06": {"mean_conductivity_at_300_K_without_free_carriers_W_per_m_K": {"pure": 36.7, "1e17 per cm³": 36.6, "1e18 per cm³": 36.1, "1e19 per cm³": 33.5, "1e20 per cm³": 23.9, "1e21 per cm³": 9.62}, "defects_per_cm3_that_lower_it_by": {"a tenth": 1.2e+19, "half": 2.2e+20}, "with_1e20_defects_per_cm3": {"fall_at_300_K_percent": 35, "added_thermal_resistivity_at_300_K_m_K_per_kW": 15, "conductivity_at_300_K_with_part_of_the_scattering_W_per_m_K": {"the change of mass alone": 26.2, "the change of the bonds alone": 27.7}, "other_conductivities_W_per_m_K": {"across c, at 300 K": {"pure": 36.7, "with_defects": 24.1}, "along c, at 300 K": {"pure": 36.6, "with_defects": 23.3}, "at 200 K": {"pure": 71.3, "with_defects": 35.5}, "at 400 K": {"pure": 25.2, "with_defects": 18.4}, "at 600 K": {"pure": 15.9, "with_defects": 13.0}, "with boundaries that limit free paths to 20 nm, at 300 K": {"pure": 12.9, "with_defects": 10.1}, "with boundaries that limit free paths to 100 nm, at 300 K": {"pure": 21.5, "with_defects": 15.0}, "with boundaries that limit free paths to 1000 nm, at 300 K": {"pure": 30.5, "with_defects": 19.5}}, "below_which_half_of_the_heat_is_carried_by_relaxation_times_at_300_K": {"frequency_THz": {"pure": 5.1}, "free_path_nm": {"pure": 51}}, "mean_scattering_rates_of_phonons_at_300_K_per_ns": {"2 THz": {"by_the_defects": 51, "by_their_mass_alone": 5.5, "by_their_bonds_alone": 1.6, "in_the_pure_crystal": 35}, "3 THz": {"by_the_defects": 170, "by_their_mass_alone": 110, "by_their_bonds_alone": 7.9, "in_the_pure_crystal": 80}, "4 THz": {"by_the_defects": 53, "by_their_mass_alone": 530, "by_their_bonds_alone": 30, "in_the_pure_crystal": 140}, "6 THz": {"by_the_defects": 140, "by_their_mass_alone": 78, "by_their_bonds_alone": 280, "in_the_pure_crystal": 280}, "8 THz": {"by_the_defects": 190, "by_their_mass_alone": 68, "by_their_bonds_alone": 200, "in_the_pure_crystal": 380}, "12 THz": {"by_the_defects": 230, "by_their_mass_alone": 42, "by_their_bonds_alone": 230, "in_the_pure_crystal": 380}}}, "lowest_resonance": {"frequency_THz": 2.3}, "the_guest's_neighbours": [{"to": "3 O", "distance_Å": 2.07, "stretching_constant_eV_per_Å2": 11.7}, {"to": "3 O", "distance_Å": 2.65, "stretching_constant_eV_per_Å2": 2.3}], "Al's_neighbours_in_the_pure_crystal": [{"to": "3 O", "distance_Å": 1.85, "stretching_constant_eV_per_Å2": 6.4}, {"to": "3 O", "distance_Å": 1.97, "stretching_constant_eV_per_Å2": 1.4}], "principal_stiffnesses_against_moving_that_atom_alone_eV_per_Å2": {"Au": [6.4, 17.6, 17.6], "Al in the pure crystal": [19.9, 22.7, 22.7]}}, "PBEsol": {"mean_conductivity_at_300_K_without_free_carriers_W_per_m_K": {"pure": 35.9, "1e17 per cm³": 35.8, "1e18 per cm³": 35.4, "1e19 per cm³": 32.9, "1e20 per cm³": 23.5, "1e21 per cm³": 9.34}, "defects_per_cm3_that_lower_it_by": {"a tenth": 1.3e+19, "half": 2.3e+20}, "with_1e20_defects_per_cm3": {"fall_at_300_K_percent": 35, "added_thermal_resistivity_at_300_K_m_K_per_kW": 15, "conductivity_at_300_K_with_part_of_the_scattering_W_per_m_K": {"the change of mass alone": 25.6, "the change of the bonds alone": 26.5}, "other_conductivities_W_per_m_K": {"across c, at 300 K": {"pure": 36.1, "with_defects": 23.9}, "along c, at 300 K": {"pure": 35.5, "with_defects": 22.7}, "at 200 K": {"pure": 69.5, "with_defects": 34.8}, "at 400 K": {"pure": 24.7, "with_defects": 18.1}, "at 600 K": {"pure": 15.6, "with_defects": 12.8}, "with boundaries that limit free paths to 20 nm, at 300 K": {"pure": 12.7, "with_defects": 9.97}, "with boundaries that limit free paths to 100 nm, at 300 K": {"pure": 21.2, "with_defects": 14.9}, "with boundaries that limit free paths to 1000 nm, at 300 K": {"pure": 29.9, "with_defects": 19.2}}, "below_which_half_of_the_heat_is_carried_by_relaxation_times_at_300_K": {"frequency_THz": {"pure": 5.0}, "free_path_nm": {"pure": 49}}, "mean_scattering_rates_of_phonons_at_300_K_per_ns": {"2 THz": {"by_the_defects": 130, "by_their_mass_alone": 6.2, "by_their_bonds_alone": 1.8, "in_the_pure_crystal": 36}, "3 THz": {"by_the_defects": 73, "by_their_mass_alone": 130, "by_their_bonds_alone": 9.6, "in_the_pure_crystal": 81}, "4 THz": {"by_the_defects": 47, "by_their_mass_alone": 460, "by_their_bonds_alone": 44, "in_the_pure_crystal": 140}, "6 THz": {"by_the_defects": 140, "by_their_mass_alone": 72, "by_their_bonds_alone": 250, "in_the_pure_crystal": 280}, "8 THz": {"by_the_defects": 190, "by_their_mass_alone": 66, "by_their_bonds_alone": 200, "in_the_pure_crystal": 360}, "12 THz": {"by_the_defects": 230, "by_their_mass_alone": 39, "by_their_bonds_alone": 230, "in_the_pure_crystal": 380}}}, "lowest_resonance": {"frequency_THz": 2.2}, "the_guest's_neighbours": [{"to": "3 O", "distance_Å": 2.07, "stretching_constant_eV_per_Å2": 11.0}, {"to": "3 O", "distance_Å": 2.67, "stretching_constant_eV_per_Å2": 2.1}], "Al's_neighbours_in_the_pure_crystal": [{"to": "3 O", "distance_Å": 1.86, "stretching_constant_eV_per_Å2": 6.4}, {"to": "3 O", "distance_Å": 1.97, "stretching_constant_eV_per_Å2": 1.6}], "principal_stiffnesses_against_moving_that_atom_alone_eV_per_Å2": {"Au": [6.0, 16.0, 16.0], "Al in the pure crystal": [19.0, 21.7, 21.7]}}}, "agreement": "At 300 K, 1e20 of these defects per cm³ lower the mean conductivity by 36% in r²SCAN, 35% in HSE06 and 35% in PBEsol. So the methods agree closely on the added resistivity, whose largest value is 1.04 times the smallest. Beside that of the Al that it replaces, the guest's mean stiffness is 39% lower in r²SCAN, 36% lower in HSE06 and 39% lower in PBEsol. In every method the changes of mass and of the bonds scatter about equally. The lowest resonance is at 2.3 THz in r²SCAN, 2.3 THz in HSE06 and 2.2 THz in PBEsol.", "structure": {"host": {"cell_in_Å": {"r²SCAN": {"a": 4.754, "c": 12.98}, "HSE06": {"a": 4.751, "c": 12.973}, "PBEsol": {"a": 4.773, "c": 13.008}}, "sites_in_r²SCAN": [["Al", "12c", 0.0, 0.0, 0.1482], ["O", "18e", 0.3063, 0.0, 0.25]], "starting_structure": "a measured one from the Crystallography Open Database"}, "the_guest's_place_in_r²SCAN_as_fractions_of_the_cell": [0.0, 0.0, 0.095], "nearby_atoms_in_r²SCAN_in_Å_from_the_guest_with_x_along_a_and_y_in_the_plane_of_a_and_b": [["Au", 0.0, 0.0, 0.0], ["O", 1.15, 1.73, -0.18], ["O", -2.07, 0.13, -0.18], ["O", 0.93, -1.86, -0.18], ["O", 1.57, 0.03, 2.15], ["O", -0.81, 1.34, 2.15], ["O", -0.76, -1.37, 2.15], ["O", -0.93, -1.4, -2.32], ["O", -0.75, 1.5, -2.32], ["O", 1.68, -0.1, -2.32], ["Al", -2.33, 1.35, 1.2], ["Al", 0.0, -2.69, 1.2], ["Al", 2.33, 1.34, 1.2], ["Al", -2.42, -1.41, -1.0], ["Al", -0.01, 2.8, -1.0], ["Al", 2.43, -1.39, -1.0], ["Al", 0.0, 0.0, -3.12], ["O", -1.66, 2.64, -0.16], ["O", 3.12, 0.12, -0.16], ["O", -1.46, -2.76, -0.16]]}, "notes": {"on all the methods": ["These values are for this defect alone, spread at random, with no clusters or precipitates. The higher concentrations may be far more than the crystal can dissolve.", "A charged defect comes with free carriers or with other defects that balance its charge, and their own scattering is left out, as is any heat that carriers conduct. For a shallow dopant, the free carriers can scatter more than the dopant does.", "The charge's pull on the ions is included only within the supercell. In 16 tests in r²SCAN, carrying it on to 11 Å by Coulomb's law typically raised the added resistivity by about 10% (from −4 to +21%), so it's probably a little low here, unless other charges screen that pull. The rates at the lowest frequencies typically rose by half, and at most nearly threefold, while some others fell. In 56 more tests it moved the lowest resonance by over 10% in about a tenth, and at most by a factor of two.", "In r²SCAN the guest has moved 0.7 Å off the site of the Al that it replaces, so it isn't a plain substitution.", "Spin–orbit coupling is left out.", "In r²SCAN, the added resistivity at 1e20 per cm³ changes by 0.29% without the finest mesh of wavevectors, by relaxation times, and by 0.37% if the second neighbours' own force constants come from the strain alone.", "One of the pure crystal's shear moduli can be found from its long waves in two ways, which elasticity requires to agree. As speeds of sound, they differ by 7% in r²SCAN, probably from errors in the supercell's most distant force constants. ", "The pure crystal's own force constants and scattering rates were calculated once beforehand, in 304 core-hours, which the runs below leave out.", "VASP prints its BRMIX warning once in a charged cell's first, rough run, since that starts from neutral atoms' density. That one is harmless."]}, "run_times": ["r²SCAN relaxation in VASP, 2 runs (80 to 160 atoms): 348 to 908 s each on 16 vCPUs (AMD EPYC, Intel Xeon).", "r²SCAN force constants in VASP, 4 runs (80 to 160 atoms): 1,257 to 2,314 s each on 16 vCPUs (AMD EPYC, Intel Xeon).", "the change in the force constants, and the supercell's stability, 4 runs: 1 to 3 s each on 4 vCPUs (AMD EPYC).", "the T-matrix, and the Boltzmann equation in phono3py, 3 runs: 163 to 251 s each on 16 vCPUs (AMD EPYC, Intel Xeon).", "the scattering's phase shifts, for any resonances, 3 runs: 59 to 74 s each on 16 vCPUs (AMD EPYC, Intel Xeon).", "HSE06 relaxation in VASP (80 atoms): 734 s on 16 vCPUs (AMD EPYC).", "HSE06 force constants in VASP, 2 runs (80 atoms): 2,083 to 3,481 s each on 16 vCPUs (AMD EPYC, Intel Xeon).", "PBEsol relaxation in VASP (80 atoms): 139 s on 16 vCPUs (AMD EPYC).", "PBEsol force constants in VASP (80 atoms): 880 s on 16 vCPUs (AMD EPYC)."]}